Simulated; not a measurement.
{"formula": "YBO2Se", "space_group": "Cmc2_1", "property": "surface energy and band edges", "of": {"face": "(1 0 0)", "termination": "YBO2Se, with YBO2Se at 2.82 Å beneath it as cut"}, "method": {"name": "r²SCAN on a slab, with HSE06 for the band edges that are marked so", "program": "dft", "known_error": "In our tests on ten faces, ionisation energies were on average 0.4 eV off in HSE06 and 0.8 in r²SCAN, and up to 1.1 and 1.7 too low (MgO), and seven faces' affinities 0.3 and 0.4 eV off on average, and up to 0.9 and 1.2; the surface energy is untested."}, "notes": ["The cut breaks 5.8 Y–Se (2.82 Å) bonds per nm², for the two new faces together.", "The slab is bare and stoichiometric. A learned potential (PET-OMat) chose its cut and starting positions, from which r²SCAN relaxed it, with its middle held. A reconstruction may have been missed.", "The remaining notes are on the crystal's structure and ground state.", "The gap in r²SCAN is typically 20 to 30% too narrow, by our tests."], "structure": {"cell": {"a": 5.635, "b": 16.49, "c": 4.18}, "sites": [["Y", "4a", 0, 0.1805, 0], ["B", "4a", 0, 0.0403, 0.4118], ["O", "4a", 0, 0.0315, 0.0808], ["O", "4a", 0, 0.116, 0.5155], ["Se", "4a", 0, 0.31, 0.5076]], "relaxed_in": "r²SCAN", "starting_structure": "a calculated one from the Open Quantum Materials Database", "slab": {"atoms": 60, "thickness_A": 16.9, "surface_cell": {"a": 4.18, "b": 16.49, "gamma": 90.0}}}, "values": {"surface_energy_J_per_m2": 0.47, "ionisation_energy_eV": 5.07, "electron_affinity_eV": 2.31, "ionisation_energy_hse06_eV": 5.36, "electron_affinity_hse06_eV": 2.08, "gap_at_face_eV": 2.77, "tensile_surface_stress_averaged_over_directions_N_per_m": 0.5, "outer_atoms_move_out_from_slab_middle_A": {"Y": -0.13, "B": 0.2, "O": {"least": 0.15, "greatest": 0.3}, "Se": 0.0}}, "ground_state": {"method": "r²SCAN", "program": "dft", "energy_above_hull_meV_per_atom": 0, "magnetic_order": "none"}, "run_times": {"this_property": ["The learned potential PET-OMat, first guess at the structure, which DFT may not use (10 atoms): 8 s on 4 vCPUs (Intel Xeon).", "The learned potential PET-OMat, screening and relaxations of candidate slabs, 3 runs (at most 128 atoms): from 55 s (1 face) to 4.0 min (13 faces) on 16 vCPUs (Intel Xeon), summing to 7.4 min.", "r²SCAN relaxation in a fixed cell, 6 runs (cell with vacuum): from 24 s (30 atoms, 8 k-points, 7 steps) to 1.8 min (100 atoms, 4 k-points, 8 steps) on 16 vCPUs (AMD EPYC), summing to 5.5 min.", "r²SCAN single point, 6 runs (cell with vacuum): from 18 s (30 atoms, 15 k-points) to 2.4 min (100 atoms, 6 k-points) on 16 vCPUs, summing to 4.5 min.", "r²SCAN single point, 6 runs: from 10 s (10 atoms, 75 k-points) to 79 s (40 atoms, 10 k-points, cell with vacuum) on 4 vCPUs (AMD EPYC), summing to 3.0 min.", "r²SCAN single point with band energies, 3 runs (cell with vacuum): from 56 s (40 atoms, 15 k-points, bands at 26 k-points) to 3.0 min (100 atoms, 6 k-points, bands at 17 k-points) on 16 vCPUs (AMD EPYC), summing to 5.3 min.", "r²SCAN single point with band energies, 2 runs (10 atoms, bands at 1 k-point): 9 s (36 k-points) and 10 s (48 k-points) on 4 vCPUs (AMD EPYC).", "HSE06 single point with band energies (10 atoms, 48 k-points, bands at 2 k-points): 24 s on 16 vCPUs (AMD EPYC).", "HSE06 single point, 3 runs (cell with vacuum): from 5.0 min (40 atoms, 3 k-points) to 38 min (60 atoms, 4 k-points) on 16 vCPUs (AMD EPYC), summing to 48 min.", "Together these used 19 vCPU-hours.", "These runs were for 3 cuts of its faces together."]}}